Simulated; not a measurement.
{"formula": "Y2FeRuSi2", "space_group": "P-4m2", "property": "Mössbauer parameters", "of": {"nucleus": "99Ru"}, "method": {"name": "r²SCAN", "program": "dft", "known_error": "In our tests its isomer shifts missed 11 measured ones by 0.06 mm/s on average, of a range of 1.9."}, "notes": ["The parameters are for atoms at rest. Velocities are for the γ ray of 89.4 keV. The coupling is eQVzz, for the excited level's tabulated quadrupole moment Q of +231 mb (Stone, IAEA, INDC(NDS)-0833, 2021).", "The hyperfine field rests on the calculated magnetic order, leaves out its orbital and dipolar parts, which can be as large, and isn't given as a value. In our tests on two oxides, with parallel spins, it was 0.9 and 2.9 times the measured one.", "The isomer shift is against Ru metal, from the density at the nucleus by a straight line that is fitted to the measured shifts of 11 sites. Four of those are complex ions, which we calculated in salts of our own choice. We haven't compared this nucleus's calculated couplings with measured ones.", "The gradients are those of the magnetic state, whose order, uneven filling of the orbitals or slight distortion can give a site a gradient or an asymmetry that the structure's symmetry forbids.", "The remaining notes are on the crystal's structure and ground state.", "r²SCAN puts the magnetic metals Cr, Fe and Co too low in energy beside many of their compounds, so one that has been made can seem unstable, most of all where that element is among its competing phases.", "r²SCAN can give a metal moments that are too large, or that the real one lacks, and can choose the wrong order."], "caution": "The crystal's structure or ground state is in some doubt; see the notes after the results.", "structure": {"cell": {"a": 3.965, "c": 7.079}, "sites": [["Y", "2g", 0, 0.5, 0.3324], ["Fe", "1a", 0, 0, 0], ["Ru", "1b", 0.5, 0.5, 0], ["Si", "2g", 0, 0.5, 0.7984]], "relaxed_in": "r²SCAN", "starting_structure": "a calculated one from the Open Quantum Materials Database"}, "values": {"sites": {"Ru": {"isomer_shift_mm_per_s": -0.23, "quadrupole_coupling_mm_per_s": -0.11, "Vzz_1e21_V_per_m2": -1.42, "asymmetry": 0.46, "Vzz_axis": "along c", "contact_hyperfine_field_T": null}}}, "ground_state": {"method": "r²SCAN", "program": "dft", "energy_above_hull_meV_per_atom": 72, "magnetic_order": "ferrimagnetic"}, "notes_on_the_results": {"notes": ["At Ru the calculation gives a contact hyperfine field of size 2.5 T.", "By Löwdin's projections, Ru's d orbitals hold 7.52 electrons, and dxy + dx²−y² − (dxz + dyz)/2 − dz² is −0.02, with z along the axis of Vzz. These counts move charge from anions to cations, so they compare only between sites with like neighbours, and to about 0.03 electron. A positive imbalance makes Vzz more positive, but uneven p orbitals, which aren't counted, often outweigh it.", "The remaining notes are on the crystal's structure and ground state.", "In its magnetic order, a distortion shifts atoms by up to 0.04 Å, which is averaged out in the structure that is given."]}, "run_times": {"this_property": ["r²SCAN single point with electric field gradients, 2 runs (12 atoms, spin-polarised): 79 s (400 k-points) and 2.0 min (864 k-points) on 16 vCPUs (AMD EPYC).", "r²SCAN single point (12 atoms, 400 k-points, spin-polarised): 66 s on 16 vCPUs (AMD EPYC).", "Together these used 71 vCPU-minutes."]}}